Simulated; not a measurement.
{"formula": "CePr2SmN4", "space_group": "P2/m", "property": "relaxed structure and formation energy", "method": {"name": "r²SCAN", "program": "our DFT code", "known_error": "On compounds of trivalent lanthanides with 4f in the core in our tests, it missed measured volumes by 1.5% and five formation enthalpies by 0.1 eV per atom on average. Its competing phases and elements may have used any of our builds. Put on one zero, their energies agreed within 0.13 meV per atom in nine of ten, but about one magnetic run in fifty ended in another state."}, "notes": ["A learned potential took the relaxation's first steps, and DFT finished it. No distortion of lower symmetry was looked for, except any that an order of spins or orbitals brings, so the crystal may be unstable against one.", "The hull is built from a list of measured and predicted phases of these elements, in the same method. Most of those were relaxed by a learned potential and then loosely by DFT, which in a few left the potential's cell as it was.", "The states at the Fermi level are averaged over about 0.1 eV.", "A label such as Pr1 counts that element's sites, in the structure's order.", "The formation energy is relative to fcc Ce, double hcp Pr, rhombohedral Sm and N₂ molecules.", "Our list of phases has no other structure of this formula, so none was compared.", "Pr and Sm are calculated as trivalent, with their 4f electrons held in the core, so those moments and levels are left out. Their PAW files are pslibrary's, regenerated with an added f projector that was set by agreement with VASP.", "Holding 4f in the core leaves false steps in formation energy from one lanthanide to the next. The energy above the hull mostly cancels these steps. r²SCAN leaves the 4f electron of trivalent Ce at the Fermi level, which can make an insulator a metal. A partly filled 4f shell has several states in r²SCAN, and a calculation can end in one that is up to 0.1 eV per atom above the lowest. A frozen 4f shell overstates the lanthanides' contraction."], "structure": {"cell": {"a": 6.252, "b": 3.622, "c": 6.273, "beta": 109.28}, "sites": [["Ce", "1a", 0, 0, 0], ["Pr", "1f", 0, 0.5, 0.5], ["Pr", "1g", 0.5, 0, 0.5], ["Sm", "1e", 0.5, 0.5, 0], ["N", "2m", 0.2474, 0, 0.7635], ["N", "2n", 0.2401, 0.5, 0.2342]], "relaxed_in": "r²SCAN", "before_relaxation": {"source": "a calculated one from the Alexandria database", "space_group": "P2/m", "cell": {"a": 6.266, "b": 3.631, "c": 6.284, "beta": 109.3}, "sites": [["Ce", "1a", 0, 0, 0], ["Pr", "1f", 0, 0.5, 0.5], ["Pr", "1g", 0.5, 0, 0.5], ["Sm", "1e", 0.5, 0.5, 0], ["N", "2m", 0.2466, 0, 0.7631], ["N", "2n", 0.2394, 0.5, 0.2342]]}}, "values": {"formation_energy_eV_per_atom": -1.624, "energy_above_hull_meV_per_atom": 7, "band_gap_eV": 0.0, "states_at_fermi_level_per_eV_per_atom": 0.41, "unenhanced_sommerfeld_coefficient_mJ_per_K2_per_mol_of_atoms": 0.96, "density_g_per_cm3": 7.78, "volume_Å3_per_atom": 16.76, "magnetic_order_without_the_4f_moments_of_Pr_and_Sm": "none", "list_of_orders": [{"order": "parallel spins (0.2 μB on only half of the Ce)", "energy_meV_per_magnetic_atom": -5.5}, {"order": "no moments", "energy_meV_per_magnetic_atom": 0}], "dimensions_of_bonding": 3, "is_polar": false, "nearest_neighbours_Å": {"Ce–N": 2.47, "Sm–N": 2.53, "Pr–N": 2.59}, "neighbours": {"Ce": "6 N (2 at 2.47 and 4 at 2.50 Å), 4 Sm at 3.61 Å, 6 Pr at 3.62 Å and 2 Ce at 3.62 Å [CeN₆ octahedron]", "Pr1": "6 N at 2.59 Å, 6 Pr (4 at 3.61 and 2 at 3.62 Å), 4 Ce at 3.62 Å and 2 Sm at 3.62 Å [PrN₆ octahedron, angles 87 to 93°]", "Pr2": "6 N (4 at 2.63 and 2 at 2.64 Å), 6 Pr (4 at 3.61 and 2 at 3.62 Å), 4 Sm at 3.62 Å and 2 Ce at 3.62 Å [PrN₆ octahedron]", "Sm": "6 N (2 at 2.53 and 4 at 2.54 Å), 4 Ce at 3.61 Å, 6 Pr at 3.62 Å and 2 Sm at 3.62 Å [SmN₆ octahedron, angles 87 to 93°]", "N1": "1 Ce at 2.47 Å, 2 Sm at 2.54 Å and 3 Pr (2 at 2.59 and 1 at 2.64 Å)", "N2": "2 Ce at 2.50 Å, 1 Sm at 2.53 Å and 3 Pr (1 at 2.59 and 2 at 2.63 Å)"}, "lowest_mixture_of_other_formulas": [{"formula": "CePr5N6", "space_group": "C2/m", "share_of_atoms": 0.45, "formation_energy_eV_per_atom": -1.555, "structure_is_from": "Alexandria"}, {"formula": "CeSm5N6", "space_group": "C2/m", "share_of_atoms": 0.3, "formation_energy_eV_per_atom": -1.754, "structure_is_from": "Alexandria"}, {"formula": "CePrN2", "space_group": "R-3m", "share_of_atoms": 0.25, "formation_energy_eV_per_atom": -1.621, "structure_is_by_analogy": true}], "energy_above_that_mixture_meV_per_atom": 7}, "notes_on_the_results": {"notes": ["Through its 6 N, Ce shares edges with 2 Ce, 6 Pr and 4 Sm, and corners with 6 Pr. Through its 6 N, Pr1 shares edges with 4 Ce, 6 Pr and 2 Sm, and corners with 6 Sm. Through its 6 N, Pr2 shares edges with 2 Ce, 6 Pr and 4 Sm, and corners with 6 Ce. Through its 6 N, Sm shares edges with 4 Ce, 6 Pr and 2 Sm, and corners with 6 Pr.", "This is the lowest state found from 11 collinear starts. The list's distances and energies, per Ce, are from rougher runs with fewer k-points, on the structure relaxed from parallel spins. With the two compared states relaxed and with the full k-points, this state lies 1.1 meV per Ce below parallel spins."]}, "run_times": {"relaxation_and_ground_state": ["The learned potential PET-OMat, first guess at the structure, which DFT may not use (8 atoms): 12 s on 4 vCPUs (AMD EPYC).", "Our DFT code, r²SCAN single point, 11 runs (8 atoms): from 14 s (256 k-points, light settings) to 40 s (240 k-points, spin-polarised, light settings) on 4 vCPUs (Intel Xeon), summing to 3.7 min.", "Our DFT code, r²SCAN single point, 10 runs: from 7 s (8 atoms, 686 k-points) to 88 s (32 atoms, 60 k-points, spin-polarised, light settings) on 16 vCPUs, summing to 4.2 min.", "Our DFT code, r²SCAN relaxation, 2 runs: 13 s (8 atoms, 288 k-points, 7 steps) and 20 s (16 atoms, 5×5×5 k-mesh, spin-polarised, 5 steps) on 16 vCPUs.", "Our DFT code, r²SCAN single point with band energies (8 atoms, 336 k-points, bands at 446 k-points): 14 s on 16 vCPUs (Intel Xeon).", "Together these used 95 vCPU-minutes."]}}